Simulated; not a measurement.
{"formula": "CuO", "space_group": "Cccm", "property": "the optical frequencies, with the atoms that move in each", "method": {"name": "lattice dynamics at Γ, starting from the crystal as relaxed in LAK", "program": "VASP 6.6.1", "run_in": "LAK", "as_run": ["VASP calculated the vibrations at Γ from displacements in LAK, for the relaxed crystal, in its magnetic order and averaged over that order's domains."], "in_general": "The harmonic frequencies at the zone centre of the primitive cell are calculated in the ground state's own method and magnetic order, for a metal or an insulator. They leave out the longitudinal shift, anharmonicity and the rest of the zone, so they can't show that a crystal is stable. Against 15 or more crystals' measurements, r²SCAN's and HSE06's highest frequency was typically 2 or 3% off, more if soft. Our DFT code gives the force constants, or VASP the forces on displaced atoms, from which our own scripts take them. The scripts impose the crystal's symmetry and the acoustic sum rule, and find the modes."}, "notes": ["VASP calculated the vibrations at Γ from displacements in LAK, for the relaxed crystal, in its magnetic order and averaged over that order's domains."], "values": {"lowest_optical_vibration_at_Γ_in_cm⁻¹": 179, "highest_vibration_at_Γ_without_the_longitudinal_shift_in_cm⁻¹": 626}, "structure": {"cell": {"a": 4.088, "b": 4.236, "c": 5.199}, "sites": [["Cu", "4e", 0.25, 0.25, 0], ["O", "4a", 0, 0, 0.25]], "relaxed_in": "LAK", "starting_structure": "a measured one from the Crystallography Open Database"}, "notes_on_the_results": {"notes": ["Optical vibrations at Γ in cm⁻¹, each with the element that has the largest share of its kinetic energy: 179 (96% Cu), 180 (95% Cu), 306 (100% O), 314 (100% Cu), 317 (100% O), 488 (75% O), 495 (76% O), 520 (80% O), 626 (100% O). In a polar crystal these are the transverse frequencies.", "Each element's frequency in cm⁻¹, if one of its atoms moved in every primitive cell, all in step, with the other atoms held, as a root mean square over sites and directions: Cu 235 and O 442. That leaves out the forces between an atom and its own copies, the nearest 2.9 Å away, so an atom that moved alone could be far faster. The root mean square of all the frequencies at Γ, with the three acoustic ones as zero, is 354 cm⁻¹."]}, "run_times": {"this_calculation": ["VASP, LAK forces in one displaced cell for Γ phonons, 14 runs (8 atoms, 243 k-points, spin-polarised): 2.8 to 4.6 min each on 16 vCPUs, summing to 50 min."]}}